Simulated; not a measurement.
{"formula": "NaRuH2Cl8", "space_group": "C2/m", "property": "band gap and magnetic moments under pressure", "method": {"name": "r²SCAN+rVV10, from cells of slightly less and more volume with the shape and atoms relaxed, at 0 K", "program": "dft", "known_error": "In our tests of r²SCAN on nine mostly stiff crystals without moments, the gap's dE/d ln V was on average 1.0 eV from the measured one and its dE/dP 7 meV per GPa, though a soft crystal's error per GPa can be many times that, and those tests say nothing of a magnet's slopes."}, "notes": ["Its molecules, chains or layers are only weakly bound to one another, so the modulus, and any slope per GPa, is rough.", "The remaining notes are on the crystal's structure and ground state.", "Without a U, the gap in r²SCAN+rVV10 of a compound with moments on an open d shell can be several times too narrow.", "r²SCAN+rVV10 can choose the wrong magnetic order, or give one to a crystal that really has none."], "caution": "The crystal's structure or ground state is in some doubt; see the notes after the results.", "values": {"gap_slope_with_pressure_meV_per_GPa": -196, "gap_slope_with_log_volume_eV": 2.31, "least_direct_gap_slope_with_log_volume_eV": 1.07, "log_moment_slope_with_log_volume": 0.22, "hydrostatic_bulk_modulus_GPa": 11.8}, "structure": {"cell": {"a": 9.691, "b": 7.251, "c": 7.642, "beta": 92.69}, "sites": [["Na", "2a", 0, 0, 0], ["Ru", "2c", 0, 0, 0.5], ["H", "4i", 0.2808, 0, 0.8076], ["Cl", "4i", 0.2371, 0, 0.5076], ["Cl", "4i", 0.2905, 0, 0.9783], ["Cl", "8j", 0.0041, 0.2277, 0.7118]], "relaxed_in": "r²SCAN+rVV10", "starting_structure": "a calculated one from the Alexandria database"}, "ground_state": {"method": "r²SCAN+rVV10", "program": "dft", "energy_above_hull_meV_per_atom": 7, "band_gap_eV": 0.82, "magnetic_order": "antiferromagnetic"}, "notes_on_the_results": {"notes": ["With 2% less and more volume (steps of 0.02 in ln V), and the shape and atoms relaxed, in the same magnetic order, the pressure changes by +0.26 and −0.21 GPa, which is a bulk modulus of 11.8 GPa. Each 1% of volume changes a by 0.27%, b by 0.53% and c by 0.20%, and the angles too.", "The r²SCAN+rVV10 gap changes by −47 meV when squeezed and by +45 meV when stretched, so dE/d ln V is 2.31 eV and dE/dP is −195.9 meV per GPa.", "The least direct gap changes by −23 meV when squeezed and by +20 meV when stretched, so its dE/d ln V is 1.07 eV and its dE/dP is −91.0 meV per GPa.", "The integral of the spin density's size, which is 0.26 μB per atom, changes by −0.45% when squeezed and by +0.42% when stretched, so d ln m/d ln V is 0.22.", "The remaining notes are on the crystal's structure and ground state.", "The crystal's relaxation began in space group P-1 with 12 atoms in the primitive cell, and ended within 0.03 Å of the higher symmetry of space group C2/m.", "The ground state leaves out spin–orbit coupling, which is strong on Ru, and can change or remove the moments, and with them the order and any gap."]}, "run_times": {"this_property": ["r²SCAN+rVV10 relaxation in a fixed cell, 9 runs (24 atoms, 80 k-points, spin-polarised): from 41 s (1 step) to 94 s (6 steps) on 16 vCPUs, summing to 9.1 min.", "r²SCAN+rVV10 single point with band energies, 3 runs (24 atoms, 80 k-points, bands at 64 k-points, spin-polarised): 31 s to 2.1 min each on 16 vCPUs, summing to 3.6 min.", "Together these used 3.4 vCPU-hours."]}}